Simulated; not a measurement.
{"material": "amorphous Si₆₄Al₂₀Ti₁₆ oxide", "nominal_atomic_percent": {"Al": 6.9, "O": 65.52, "Si": 22.07, "Ti": 5.52}, "how_its_cells_were_made": "The learned potential PET-MAD-S 1.6 cooled 6 melts of about 100 atoms (starting temperature 3800 to 4300 K) at 84 to 96 K/ps, with its pressure corrected to DFT's, to 45% of their starting temperature, and then to 300 K in a few ps. VASP, in r²SCAN+rVV10 without spin, then relaxed each glass's atoms and volume at 0 K. Springs kept the hot anions from pairing. So fast a quench leaves more disorder than a real glass has, and the composition may really crystallise or unmix.", "cell": "Number 5 of 6. One cell's values scatter about the glass's.", "atoms_in_the_cell": {"Al": 6, "O": 65, "Si": 22, "Ti": 6}, "structure": {"method": "A learned potential's quench, last relaxed in r²SCAN+rVV10 by our DFT code.", "cubic_cell_side_angstrom": 11.119, "positions_angstrom": {"Al": [[10.38, 8.92, 10.05], [8.39, 5.7, 5.41], [5.21, 6.44, 10.75], [5.64, 3.07, 11.01], [2.75, 7.91, 9.46], [7.18, 4.94, 1.02]], "O": [[1.46, 9.31, 3.7], [2.39, 6.44, 2.87], [8.79, 1.27, 9.14], [0.25, 10.18, 6.75], [6.74, 5.97, 2.37], [6.24, 7.91, 4.21], [7.51, 3.27, 7.75], [7.94, 10.25, 10.53], [6.36, 2.09, 9.81], [2.22, 1.99, 2.42], [0.42, 2.55, 4.57], [4.89, 7.22, 6.72], [9.34, 1.46, 5.92], [3.82, 4.24, 2.43], [4.94, 3.56, 7.18], [8.64, 9.61, 6.34], [7.02, 8.18, 8.06], [4.37, 0.79, 6.46], [1.25, 4.76, 5.68], [2.3, 6.24, 9.61], [10.38, 8.65, 2.62], [10.44, 6.14, 1.89], [6.99, 3.13, 1.23], [6.33, 5.6, 8.19], [3.92, 8.84, 5.04], [8.95, 1.32, 0.62], [10.41, 10.62, 10.36], [6.64, 7.43, 10.93], [0.07, 6.79, 4.34], [7.1, 0.81, 2.38], [1.88, 4.93, 0.82], [1.96, 2.52, 6.8], [8.66, 5.23, 0.28], [3.35, 1.64, 8.98], [4.67, 7.3, 9.25], [1.87, 3.67, 9.71], [11.03, 5.46, 10.41], [3.03, 3.11, 4.59], [6.79, 0.74, 7.59], [8.95, 2.59, 2.97], [6.01, 9.92, 6.02], [9.73, 7.7, 11.05], [0.41, 7.0, 6.9], [0.59, 11.01, 1.9], [5.44, 9.87, 0.62], [4.05, 6.42, 0.86], [3.96, 2.75, 0.1], [3.15, 8.93, 10.78], [6.49, 1.16, 4.96], [2.68, 8.45, 7.62], [9.52, 4.41, 5.15], [6.87, 4.91, 5.74], [1.64, 1.43, 11.06], [7.61, 8.57, 2.11], [8.72, 6.95, 6.53], [8.67, 6.85, 3.82], [5.37, 10.41, 3.54], [3.8, 8.66, 2.26], [9.75, 8.56, 8.37], [5.88, 4.82, 10.92], [10.34, 10.74, 4.14], [4.79, 1.88, 3.05], [0.93, 8.6, 9.42], [3.18, 10.97, 1.36], [2.47, 7.02, 5.41]], "Si": [[7.38, 1.89, 8.6], [0.97, 6.3, 5.58], [6.4, 4.31, 7.16], [5.8, 7.11, 8.07], [2.7, 2.39, 10.28], [1.87, 0.78, 1.4], [5.94, 0.41, 6.3], [1.63, 3.22, 5.38], [8.48, 8.3, 7.32], [3.08, 5.5, 1.71], [9.96, 6.14, 0.3], [3.46, 2.8, 3.06], [9.05, 0.33, 10.45], [5.49, 9.27, 4.65], [0.12, 9.97, 3.05], [7.23, 7.33, 3.03], [8.05, 1.97, 1.78], [10.2, 7.12, 3.12], [5.92, 0.82, 3.47], [3.5, 7.89, 6.35], [1.49, 5.11, 10.37], [3.88, 9.6, 0.9]], "Ti": [[3.67, 2.22, 7.33], [9.73, 2.74, 4.64], [7.02, 9.04, 0.42], [0.53, 8.64, 7.65], [9.89, 10.86, 5.89], [2.74, 8.07, 3.52]]}}, "density": {"method": "The volume that VASP's r²SCAN+rVV10 gave after the learned potential's quench.", "known_error": "It was 4% from the measured density (root mean square) in 45 oxide glasses and dense films.", "g_per_cm3": 2.55}, "thermal_conductivity": {"method": "Calculated by the harmonic theory of Allen and Feldman, in r²SCAN+rVV10 without spin, by our plane-wave PAW DFT code. That relaxed the cell's atoms again at its volume, to 0.003 eV/Å, and found its force constants by perturbation theory, at 500 eV and Γ. They were interpolated to 4×4×4 wavevectors, with the long-ranged forces of the Born charges. A mode's diffusivity sums its couplings to the others by the heat flux, and we gave that sum's delta function a Gaussian's standard deviation of 1.5 meV, which is four spacings of the lower half of the modes. The modes have Bose–Einstein statistics, and the structure is frozen at every temperature. Anharmonicity, the long free paths of sound waves, any electrons' heat and a film's interfaces are left out.", "known_error": "It usually reads low, and it failed its check on films. For about 55 bulk oxide glasses at room temperature, it gave a median 0.8 of the measured value, and 0.65 to 1.1 for eight in ten. About a quarter of those were measured as diffusivities, which we multiplied by our own heat capacities. For 19 oxide and nitride films the median was 0.8 too, but that range was 0.5 to 1.6, and it predicted the changes between one laboratory's films no better than assuming none. In–Zn and In–Ga–Zn oxides read 0.45 to 0.75, and no oxide of Hf or Zr could be checked. Other temperatures are nearly unchecked, and the cold values can be much lower still, as Si₃N₄'s was at 100 K.", "at_300_k_w_per_m_k": 0.87, "along_x_y_and_z_at_300_k_w_per_m_k": [0.831, 0.939, 0.839], "by_temperature_w_per_m_k": {"100 K": 0.437, "150 K": 0.605, "200 K": 0.721, "250 K": 0.805, "300 K": 0.87, "400 K": 0.959, "500 K": 1.01, "600 K": 1.05}}, "dielectric_response": {"method": "Perturbation theory in r²SCAN+rVV10 by our DFT code, on a shifted 2×2×2 mesh, with the ions' part from the harmonic modes at Γ. One soft mode can dominate that part in a cell.", "known_error": "These weren't themselves checked against measurements. In 356 oxide cells both constants were a median 2% above those of a method in VASP, whose static constant erred by about 25% against measured oxides. That one was 1.6 to 1.8 times too high for five of nine films with much La or Zr, and only 0.4 to 0.6 of the four highest measured constants, those of Nb₂O₅, SrTa₂O₆, LaLuO₃ and a bismuth borate.", "electronic_dielectric_constant": 2.57, "static_dielectric_constant": 5.5, "mean_born_charges_e": {"Al": 2.82, "O": -1.76, "Si": 3.38, "Ti": 3.82}}, "run_times": ["r²SCAN+rVV10 relaxation, perturbation theory with a field and Allen–Feldman sums in our DFT code (99 atoms): 482 s on 16 vCPUs (AMD EPYC)."]}